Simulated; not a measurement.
{"formula": "CoPd6Ag", "space_group": "P4/mmm", "property": "magnetocrystalline anisotropy and orbital moments", "method": {"name": "r²SCAN with spin–orbit coupling, in the projected form, by second variation, summed by tetrahedra", "program": "dft", "known_error": "On 20 ferromagnetic metals in our tests, given their measured structures and orders, it had the measured easy direction for 16 and the anisotropy constant within a factor of two for 10, but another order can reverse its sign. r²SCAN has no unique form for spins that can tilt. On 60 random magnets with small cells, in the DFT code but with smearing, older PAW data and coarser k-meshes, the spin–orbit part in its multicollinear form, which we trust less, differed from the projected form's by a median of 21%, and had the other sign for 6. In the projected form, second variation came within 10% of self-consistent runs for 56 of the 58 of those that had both."}, "notes": ["In the calculated order, spins are parallel out to 5.52 Å, and opposed in 1/3 of the Co–Co pairs at 7.81 Å and in half at 8.73 Å. The real crystal's pattern can be another.", "The anisotropy is for 0 K, and includes the dipolar energy. We haven't tested the orbital moments against measurements.", "An element's sites are numbered as they come in the structure.", "The remaining notes are on the crystal's structure and ground state.", "r²SCAN puts the magnetic metals Cr, Fe and Co too low in energy beside many of their compounds, so one that has been made can seem unstable, most of all where that element is among its competing phases.", "r²SCAN can give a metal moments that are too large, or that the real one lacks, and can choose the wrong order."], "caution": "The crystal's structure or ground state is in some doubt; see the notes after the results.", "values": {"anisotropy_constant_MJ_per_m3": 0.21, "anisotropy_energy_meV_per_magnetic_atom": 0.16, "easy_axis": "c", "direction_is_clear_of_the_k_point_error": true, "orbital_moments_μB": {"spins along c": {"Co": 0.09, "Pd1": 0.034, "Pd3": 0.023}, "spins along a": {"Co": 0.085, "Pd1": 0.038, "Pd3": 0.02}}}, "structure": {"cell": {"a": 3.903, "c": 7.815}, "sites": [["Co", "1a", 0, 0, 0], ["Pd", "1c", 0.5, 0.5, 0], ["Pd", "1d", 0.5, 0.5, 0.5], ["Pd", "4i", 0, 0.5, 0.2395], ["Ag", "1b", 0, 0, 0.5]], "relaxed_in": "r²SCAN", "starting_structure": "a calculated one from the Alexandria database"}, "ground_state": {"method": "r²SCAN", "program": "dft", "energy_above_hull_meV_per_atom": 25, "magnetic_order": "antiferromagnetic", "kind_of_order_is_decided_in_this_method": false}, "notes_on_the_results": {"notes": ["Spin–orbit coupling is added to the collinear state by second variation. In r²SCAN the spin moments within atomic spheres are Co ±2.35, Pd1 ±0.29, Pd3 ±0.21 μB.", "The easy axis is c. Spins at right angles to it, along a, cost 0.158 meV per magnetic atom more, so K = 0.212 MJ/m³, to within about 0.050 from the k-points and how they are summed.", "In meV per magnetic atom, the energy along a less that along c is made of +0.286 from spin–orbit coupling in second variation with smearing, −0.074 from removing the smearing and −0.054 from the dipolar fields between the atoms (without a sample's shape). Half the change in each element's spin–orbit energy is Co +0.081, Pd +0.192, Ag −0.001. That splits what two elements cause together equally between them, and would add up to the first part if second order were exact.", "Orbital moments are means over a site's atoms, projected on orthogonalised (Löwdin) atomic orbitals, in second variation, and positive where parallel to the atom's spin.", "The dipolar part is summed over the spin density of the run without spin–orbit coupling. It leaves out each atom's field on itself, taking an atom to be all the points that lie nearest to it.", "In its projected form, r²SCAN sees the spin density only along the direction that is being tested, so a tilt of the spins away from that direction has no exchange field.", "The finest k-mesh has 1,600 points. The directions' energies are summed on it by tetrahedra, which have no smearing but converge more slowly with the k-mesh. The density, the spin and orbital moments and the elements' shares have a Gaussian smearing of 0.1 eV. The PAW data and the cutoff, of 561 eV, are the defaults of the DFT code.", "The remaining notes are on the crystal's structure and ground state.", "The magnetic order is undecided, since the lowest states are too close to rank with confidence."]}, "run_times": {"this_property": ["r²SCAN single point (16 atoms, 200 k-points, spin-polarised): 39 s on 8 vCPUs (Intel Xeon).", "NumPy and SciPy, dipolar sum over the spin density: 8 s on 8 vCPUs (Intel Xeon).", "r²SCAN single point with force-theorem magnetic anisotropy, continued from the converged state (16 atoms, 200 k-points, 1,600-point k-mesh for the non-self-consistent bands, spin-polarised): 4.6 min on 8 vCPUs (Intel Xeon).", "Together these used 43 vCPU-minutes."]}}